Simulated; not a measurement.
{"series": "XPS lines: Impurities in place of the oxide's cation at interface 1, in a stack of monoclinic ZrO₂(010) between TiN(001) electrodes with 5.5 more O per nm², by the element", "what_changes": "the element. The atom with the hole differs too, as each member says", "about": "These values are gathered from the members' own records, and the series may have further members that aren't given here. A pair of members is compared in the methods that have both. The methods disagree on it if two put it in opposite orders, each by more than any stated margin, and it's otherwise too close to tell if one is within that margin. Signs are counted likewise. A percentage is null where the mean size is within the margin. Agreement between methods doesn't show that they're right.", "quantities": [{"quantity": "the change that the defect makes in an atom's O 1s binding energy, in eV", "methods_and_checks": ["XPS binding energies by ΔSCF in VASP 6.6.1, with plane waves to 420 eV and PAW potentials, in the meta-GGA r²SCAN, the meta-GGA LAK and the GGA PBEsol, each self-consistent. A binding energy is the total energy with one core electron taken from one atom, less the ground state's, with the atoms held. The valence electrons relax about the hole. The hole is spherical and has no spin, and the other core electrons are frozen, so there are no multiplets, spin–orbit splittings, satellites or widths. The structures were relaxed beforehand in our DFT code's r²SCAN. The runs have the one k-point (¼, ¼, 0), 0.2 eV of Gaussian smearing and no spin. The electron goes to the Fermi level, so the cell stays neutral. The hole's periodic images are removed by this study's own model of a Gaussian charge between grounded plates, with the oxide's calculated optical permittivity. The metal's electrons screen the hole, partly on its own atom, whose gain is counted in the bands within about 1 eV of the Fermi level. Holes are made only in the metal and within about 5.5 Å of it, since in so small a cell a further one and its images can pull the oxide's conduction band down to the Fermi level. The defect has the lowest form that a search found near its site, from starts that were built by rule or proposed by learned potentials. It's named as it was built, and its bonds show what it became. Only a few of the added and near atoms have a hole. Most near ones were picked for a bond to an added atom or for the largest change of their potential in our DFT code, so they aren't typical. The Fermi level sets its charge. Its own images are removed by that model too, with the static permittivity and a charge that is fitted to the far atoms' levels. Each binding energy is calculated as a difference from the same line in a gas, and put on an absolute scale by the measured O 1s at 539.9 eV in H₂O (as given in Huang, J. Chem. Theory Comput., 20, 7990, 2024). A shift uses no measured value. Against measurements, this study's HSE06 values (r²SCAN's at metals) were off on average by 0.32 eV (28.4%) in 55 shifts of atoms at interfaces or defects (with the right sign in 50 of the 51 of 0.3 eV or more), 0.33 eV (12.1%) in 16 shifts between layers (with the right sign in 16 of the 16 of 0.3 eV or more) and 0.42 eV (42% of a typical shift of 1 eV) in 38 lines counted from another element's or from a metal's Fermi level. Our marks are 25% with nine right signs in ten for each of the first two groups, and 0.5 eV for the third. By those, the first misses. Without GeO₂'s values, whose miss led us to change Ge's PAW file, the first group was 0.29 eV (26.6%) off, and the first misses. 49 more measured values have no calculated one. A measured peak's assignment to a bonding is itself often inferred, and some were measured on another shell, as Ga's and Ge's 3d. Of the shifts in the first two groups, O's 12 were 0.50 eV (32.1%) off. As a test of the frozen core, HSE06's shifts between gas molecules were set against all-electron ΔSCF in PySCF: O 1s was, on average over 15 shifts, 0.02 eV (1%) off. Each value is one atom's, in one small model, and atoms of one bonding differ by a few tenths of an eV in a glass. The core is frozen but for the hole."], "members": [{"member": "Al in place of Zr (built at Zr130), 3.4 Å into the monoclinic ZrO₂(010) from the electrode's outer plane at interface 1: O150, bonded to the added Al, with bonds to three Zr and one Al", "note": "With the defect, Al301 lies 1.6 Å from the site of Zr130, on which it was put; 8 bonds beyond the defect's own atoms have formed or broken, so the changes include a rearrangement of the stack.", "r²SCAN": 0.64, "LAK": 0.64, "PBEsol": 0.61}, {"member": "Al in place of Zr (built at Zr130), 3.4 Å into the monoclinic ZrO₂(010) from the electrode's outer plane at interface 1: O293, 3.9 Å from the defect's centre, with bonds to one Ti and one Zr", "note": "With the defect, Al301 lies 1.6 Å from the site of Zr130, on which it was put; 8 bonds beyond the defect's own atoms have formed or broken, so the changes include a rearrangement of the stack.", "r²SCAN": -0.67, "LAK": -0.66, "PBEsol": -0.63}, {"member": "La in place of Zr (built at Zr130), 2.8 Å into the monoclinic ZrO₂(010) from the electrode's outer plane at interface 1: O142, bonded to the added La, with bonds to three Zr and one La", "note": "With the defect, 6 bonds beyond the defect's own atoms have formed or broken, so the changes include a rearrangement of the stack.", "r²SCAN": -0.32, "LAK": -0.33, "PBEsol": -0.29}, {"member": "Mg in place of Zr (built at Zr130), 3.2 Å into the monoclinic ZrO₂(010) from the electrode's outer plane at interface 1: O138, bonded to the added Mg, with bonds to two Zr and one Mg", "note": "With the defect, 5 bonds beyond the defect's own atoms have formed or broken, so the changes include a rearrangement of the stack.", "r²SCAN": -0.16, "LAK": -0.13, "PBEsol": -0.16}, {"member": "Mg in place of Zr (built at Zr130), 3.2 Å into the monoclinic ZrO₂(010) from the electrode's outer plane at interface 1: O142, bonded to the added Mg, with bonds to three Zr and one Mg", "note": "With the defect, 5 bonds beyond the defect's own atoms have formed or broken, so the changes include a rearrangement of the stack.", "r²SCAN": -0.19, "LAK": -0.16, "PBEsol": -0.19}, {"member": "Ti in place of Zr (built at Zr130), 3.0 Å into the monoclinic ZrO₂(010) from the electrode's outer plane at interface 1: O138, bonded to the added Ti, with bonds to two Zr and one Ti", "r²SCAN": 0.1, "LAK": 0.11, "PBEsol": 0.08}, {"member": "Ti in place of Zr (built at Zr130), 3.0 Å into the monoclinic ZrO₂(010) from the electrode's outer plane at interface 1: O289, bonded to the added Ti, with bonds to three Ti", "r²SCAN": 0.21, "LAK": 0.22, "PBEsol": 0.18}, {"member": "Y in place of Zr (built at Zr130), 2.9 Å into the monoclinic ZrO₂(010) from the electrode's outer plane at interface 1: O142, bonded to the added Y, with bonds to three Zr and one Y", "r²SCAN": -0.13, "LAK": -0.12, "PBEsol": -0.11}], "agreement": {"margin": 0.1, "all methods": {"on_each_member's_sign": {"agree": 7, "disagree": 0, "too_close_to_tell": 1}, "on_each_pair's_order": {"agree": 23, "disagree": 0, "too_close_to_tell": 5}}, "LAK against r²SCAN": {"on_each_member's_sign": {"agree": 7, "disagree": 0, "too_close_to_tell": 1}, "on_each_pair's_order": {"agree": 25, "disagree": 0, "too_close_to_tell": 3}, "mean_difference": 0.0113, "mean_absolute_difference_as_percent_of_the_mean_size": 4.5, "mean_absolute_difference_in_changes_between_members_as_percent_of_their_mean_size": 3.4}, "PBEsol against r²SCAN": {"on_each_member's_sign": {"agree": 7, "disagree": 0, "too_close_to_tell": 1}, "on_each_pair's_order": {"agree": 23, "disagree": 0, "too_close_to_tell": 5}, "mean_difference": 0.00125, "mean_absolute_difference_as_percent_of_the_mean_size": 7.0, "mean_absolute_difference_in_changes_between_members_as_percent_of_their_mean_size": 7.2}}}, {"quantity": "the change that the defect makes in an atom's Zr 3d binding energy, in eV", "methods_and_checks": ["XPS binding energies by ΔSCF in VASP 6.6.1, with plane waves to 420 eV and PAW potentials, in the meta-GGA r²SCAN, the meta-GGA LAK and the GGA PBEsol, each self-consistent. A binding energy is the total energy with one core electron taken from one atom, less the ground state's, with the atoms held. The valence electrons relax about the hole. The hole is spherical and has no spin, and the other core electrons are frozen, so there are no multiplets, spin–orbit splittings, satellites or widths. The structures were relaxed beforehand in our DFT code's r²SCAN. The runs have the one k-point (¼, ¼, 0), 0.2 eV of Gaussian smearing and no spin. The electron goes to the Fermi level, so the cell stays neutral. The hole's periodic images are removed by this study's own model of a Gaussian charge between grounded plates, with the oxide's calculated optical permittivity. The metal's electrons screen the hole, partly on its own atom, whose gain is counted in the bands within about 1 eV of the Fermi level. Holes are made only in the metal and within about 5.5 Å of it, since in so small a cell a further one and its images can pull the oxide's conduction band down to the Fermi level. The defect has the lowest form that a search found near its site, from starts that were built by rule or proposed by learned potentials. It's named as it was built, and its bonds show what it became. Only a few of the added and near atoms have a hole. Most near ones were picked for a bond to an added atom or for the largest change of their potential in our DFT code, so they aren't typical. The Fermi level sets its charge. Its own images are removed by that model too, with the static permittivity and a charge that is fitted to the far atoms' levels. Each binding energy is calculated as a difference from the same line in a gas. A shift uses no measured value. Against measurements, this study's HSE06 values (r²SCAN's at metals) were off on average by 0.32 eV (28.4%) in 55 shifts of atoms at interfaces or defects (with the right sign in 50 of the 51 of 0.3 eV or more), 0.33 eV (12.1%) in 16 shifts between layers (with the right sign in 16 of the 16 of 0.3 eV or more) and 0.42 eV (42% of a typical shift of 1 eV) in 38 lines counted from another element's or from a metal's Fermi level. Our marks are 25% with nine right signs in ten for each of the first two groups, and 0.5 eV for the third. By those, the first misses. Without GeO₂'s values, whose miss led us to change Ge's PAW file, the first group was 0.29 eV (26.6%) off, and the first misses. 49 more measured values have no calculated one. A measured peak's assignment to a bonding is itself often inferred, and some were measured on another shell, as Ga's and Ge's 3d. As a test of the frozen core, HSE06's shifts between gas molecules were set against all-electron ΔSCF in PySCF: Zr 3d was, in one shift, 0.09 eV (4%) too large. Each value is one atom's, in one small model, and atoms of one bonding differ by a few tenths of an eV in a glass. The core is frozen but for the hole."], "members": [{"member": "La in place of Zr (built at Zr130), 2.8 Å into the monoclinic ZrO₂(010) from the electrode's outer plane at interface 1: Zr135, 3.5 Å from the defect's centre, with bonds to six O", "note": "With the defect, 6 bonds beyond the defect's own atoms have formed or broken, so the changes include a rearrangement of the stack. In r²SCAN, LAK and PBEsol the hole on Zr135 with the defect takes much of an electron from the metal, so its line is a well-screened state's, up to about 1 eV under the poorly screened one. In r²SCAN, LAK and PBEsol the hole on Zr135 in the clean stack takes much of an electron from the metal, so its line is a well-screened state's, up to about 1 eV under the poorly screened one.", "r²SCAN": -0.22, "LAK": -0.2, "PBEsol": -0.23}, {"member": "Y in place of Zr (built at Zr130), 2.9 Å into the monoclinic ZrO₂(010) from the electrode's outer plane at interface 1: Zr135, 3.5 Å from the defect's centre, with bonds to seven O", "note": "In r²SCAN, LAK and PBEsol the hole on Zr135 with the defect takes much of an electron from the metal, so its line is a well-screened state's, up to about 1 eV under the poorly screened one. In r²SCAN, LAK and PBEsol the hole on Zr135 in the clean stack takes much of an electron from the metal, so its line is a well-screened state's, up to about 1 eV under the poorly screened one.", "r²SCAN": -0.03, "LAK": -0.01, "PBEsol": -0.04}], "agreement": {"margin": 0.1, "all methods": {"on_each_member's_sign": {"agree": 1, "disagree": 0, "too_close_to_tell": 1}, "on_each_pair's_order": {"agree": 1, "disagree": 0}}, "LAK against r²SCAN": {"on_each_member's_sign": {"agree": 1, "disagree": 0, "too_close_to_tell": 1}, "on_each_pair's_order": {"agree": 1, "disagree": 0}, "mean_difference": 0.02, "mean_absolute_difference_as_percent_of_the_mean_size": 16.0, "mean_absolute_difference_in_changes_between_members_as_percent_of_their_mean_size": 0.0}, "PBEsol against r²SCAN": {"on_each_member's_sign": {"agree": 1, "disagree": 0, "too_close_to_tell": 1}, "on_each_pair's_order": {"agree": 1, "disagree": 0}, "mean_difference": -0.01, "mean_absolute_difference_as_percent_of_the_mean_size": 8.0, "mean_absolute_difference_in_changes_between_members_as_percent_of_their_mean_size": 0.0}}}]}